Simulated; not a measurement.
{"formula": "Ag2Mo3OSe6", "space_group": "P-62m", "property": "electric field gradients and quadrupole couplings", "method": {"name": "r²SCAN", "program": "dft", "known_error": "In our tests on 74 crystals, none a known magnet or with a U, 83 quadrupole couplings lay typically 10% from the measured ones, but small ones can be far off, and in four salts with nearly degenerate d orbitals Fe's Mössbauer splittings were mostly 1.6 to 3 times too large."}, "notes": ["The gradients are for atoms at rest. Vzz is the tensor's principal value of largest size. A coupling is the size of eQVzz/h, for the isotope's tabulated quadrupole moment Q (Stone, IAEA, INDC(NDS)-0833, 2021). A site's number counts its element's sites in the structure's order.", "The gradients are those of the magnetic state, whose order, uneven filling of the orbitals or slight distortion can give a site a gradient or an asymmetry that the structure's symmetry forbids. Where it makes a site's atoms differ, the largest is given. An NQR line leaves out the hyperfine field of that order, which would split it.", "The remaining notes are on the crystal's structure and ground state.", "r²SCAN can give a metal moments that are too large, or that the real one lacks, and can choose the wrong order."], "caution": "Some of these results are doubtful; see the notes after them.", "structure": {"cell": {"a": 5.744, "c": 8.211}, "sites": [["Ag", "2c", "1/3", "2/3", 0], ["Mo", "3g", 0.3039, 0, 0.5], ["O", "1a", 0, 0, 0], ["Se", "2e", 0, 0, 0.2783], ["Se", "4h", "1/3", "2/3", 0.3074]], "relaxed_in": "r²SCAN", "starting_structure": "a calculated one, made by putting other elements into a structure from the Materials Project or the Crystallography Open Database and relaxing it with the learned potential PET-OMat"}, "values": {"sites": {"Ag": {"Vzz_1e21_V_per_m2": -13.3, "asymmetry": 0.01}, "Mo": {"Vzz_1e21_V_per_m2": -4.72, "asymmetry": 0.11, "isotope": "95Mo", "quadrupole_coupling_size_MHz": 2.51, "highest_NQR_line_MHz": 0.752}, "O": {"Vzz_1e21_V_per_m2": 13.6, "asymmetry": 0.0, "Vzz_axis": "along c (towards a neighbouring Se)", "isotope": "17O", "quadrupole_coupling_size_MHz": 8.44, "highest_NQR_line_MHz": 2.53}, "Se1": {"Vzz_1e21_V_per_m2": 6.63, "asymmetry": 0.0}, "Se2": {"Vzz_1e21_V_per_m2": 0.15, "asymmetry": 0.71}}}, "ground_state": {"method": "r²SCAN", "program": "dft", "energy_above_hull_meV_per_atom": 470, "magnetic_order": "antiferromagnetic", "kind_of_order_is_decided_in_this_method": false}, "notes_on_the_results": {"notes": ["By Löwdin's projections, O's p orbital along the axis of Vzz holds 1.28 electrons, and the two across it 1.77 each on average. These counts move charge from anions to cations, so they compare only between sites with like neighbours, and to about 0.03 electron. In our tests such counts followed large changes of a gradient, but not always those of about 10%.", "At Ag, Mo, Se1 and Se2, a coarser mesh of k-points may change the gradient by up to a quarter, or by 0.04 × 10²¹ V/m² where it is small.", "The remaining notes are on the crystal's structure and ground state.", "The magnetic order is undecided, since the lowest states are too close to rank with confidence."]}, "run_times": {"this_property": ["r²SCAN single point with electric field gradients, 2 runs (24 atoms, spin-polarised): 3.5 min (200 k-points) and 5.0 min (420 k-points) on 16 vCPUs (AMD EPYC).", "r²SCAN single point (24 atoms, 300 k-points, spin-polarised): 5.8 min on 16 vCPUs (AMD EPYC).", "Together these used 3.8 vCPU-hours."]}}